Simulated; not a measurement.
{"formula": "Hg3AsS4Cl", "space_group": "P6_3mc", "property": "relaxed structure and ground state", "method": {"name": "r²SCAN", "program": "ABINIT 10.8.3", "in_general": "The crystal is relaxed with density functional theory in ABINIT, a plane-wave PAW code, using r²SCAN, a meta-GGA functional, with spin. DFT starts from a learned potential's guess (PET-MAD or PET-OMat) where that lies near the starting structure, and from the starting structure too where the guess goes far. A few collinear magnetic orders are tried wherever a moment survives, and the relaxation keeps the starting symmetry unless such an order lowers it. All this is at 0 K, for perfectly ordered crystals, without zero-point energy, spin–orbit coupling, a Hubbard U or long-range dispersion forces. ABINIT's PAW files are the JTH set, which was made with PBE."}, "structure": {"cell": {"a": 7.52, "c": 9.263}, "sites": [["Hg", "6c", 0.4968, 0.5032, 0], ["As", "2a", 0, 0, 0.0166], ["S", "2b", "1/3", "2/3", 0.1354], ["S", "6c", 0.1484, 0.8516, 0.3849], ["Cl", "2b", "1/3", "2/3", 0.711]], "relaxed_in": "r²SCAN", "starting_structure": "a measured one from the Crystallography Open Database", "before_relaxation": {"space_group": "P6_3mc", "cell": {"a": 7.431, "c": 9.003}, "sites": [["Hg", "6c", 0.4959, 0.5041, 0], ["As", "2a", 0, 0, 0.0227], ["S", "2b", "1/3", "2/3", 0.1387], ["S", "6c", 0.1486, 0.8514, 0.3859], ["Cl", "2b", "1/3", "2/3", 0.7193]]}}, "values": {"volume_Å3_per_atom": 25.21, "density_g_per_cm3": 6.15, "formation_energy_eV_per_atom": -0.321, "band_gap_eV": 1.71, "least_direct_gap_eV": 2.1, "magnetic_order": "none"}, "measured": ["Measured at an unlisted temperature: a = 7.431 Å and c = 9.003 Å (Inorganic Chemistry, 2000; COD 4321633). The relaxed volume is 5.4% larger. In the measured cell, the relaxed fractional coordinates put every atom within 0.06 Å of its measured place."], "notes_on_the_results": {"notes": ["Relaxed Hg₃AsS₄Cl: space group P6_3mc, 18 atoms in the primitive cell, 25.21 Å³ per atom, 6.15 g/cm³", "Neighbours: Hg has 3 S (1 at 2.47 and 2 at 2.55 Å) and 2 Cl at 2.95 and 3.42 Å. As has 3 S at 2.29 Å [AsS₃ trigonal pyramid]. S1 has 3 Hg at 2.47 Å. S2 has 1 As at 2.29 Å and 2 Hg at 2.55 Å. Cl has 6 Hg (3 at 2.95 and 3 at 3.42 Å). The shortest Hg–Hg distance is 3.69 Å and Hg–As 3.76 Å.", "The strongest bonds, judged by their lengths, form layers, and the shortest contact between those is S–S at 3.34 Å.", "Formation energy: −0.321 eV per atom, from solid Hg (space group R-3m), black As (space group Cmce, not its usual form), orthorhombic S₈ (space group Fddd) and Cl₂ molecules.", "Magnetism: no moments survive from a start with parallel spins.", "Band gap (r²SCAN): 1.71 eV, indirect, from K to a point near k = (0, 0, 0.25). The least direct gap is 2.10 eV, at a point near k = (0.03, 0.03, 0). Here k is in the reciprocal axes of the conventional cell."]}, "run_times": {"this_calculation": ["The learned potential PET-MAD, first guess at the structure, which DFT may not use (18 atoms): 10 s on 4 vCPUs (AMD EPYC).", "ABINIT, r²SCAN single point (18 atoms, 18 k-points, spin-polarised, light settings): 8.7 min on 16 vCPUs (AMD EPYC).", "The learned potential PET-OMat, finite-difference Hessian to precondition DFT's relaxation, 2 runs (18 atoms): 11 to 14 s each on 4 vCPUs (AMD EPYC).", "ABINIT, r²SCAN relaxation, 2 runs (18 atoms): 15 min (4×4×4 k-mesh, 3 steps) and 16 min (18 k-points, 4 steps) on 16 vCPUs (AMD EPYC).", "ABINIT, r²SCAN single point with band energies, 2 runs (18 atoms, 3×3×3 k-mesh): 6.0 min (bands at 14 k-points) and 13 min (bands at 61 k-points) on 16 vCPUs (AMD EPYC).", "Together these used 16 vCPU-hours."]}}